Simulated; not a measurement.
{"formula": "K2NaInBi2", "space_group": "Ibam", "property": "band gap under pressure", "method": {"name": "r²SCAN+rVV10, from cells of slightly less and more volume with the shape and atoms relaxed, at 0 K", "program": "dft", "known_error": "In our tests of r²SCAN on nine mostly stiff crystals without moments, the gap's dE/d ln V was on average 1.0 eV from the measured one and its dE/dP 7 meV per GPa, though a soft crystal's error per GPa can be many times that."}, "notes": ["The remaining notes are on the crystal's structure and ground state.", "The ground state's two gaps alone don't show whether spin–orbit coupling has inverted the bands.", "Without spin–orbit coupling, the gap in r²SCAN+rVV10 of a compound of Pb, Bi or Po can be far wider than the real one, as it is in PbTe and Bi₂Te₃.", "With spin–orbit coupling a gap in r²SCAN+rVV10 is usually too narrow, unless the bands are inverted, so it needn't be nearer the real one than the gap without."], "caution": "Some of these results are doubtful; see the notes after them.", "values": {"gap_slope_with_pressure_meV_per_GPa": 109, "gap_slope_with_log_volume_eV": -2.03, "least_direct_gap_slope_with_log_volume_eV": -2.03, "hydrostatic_bulk_modulus_GPa": 18.7}, "structure": {"cell": {"a": 7.16, "b": 16.381, "c": 7.264}, "sites": [["K", "8j", 0.2412, 0.1696, 0], ["Na", "4a", 0, 0, 0.25], ["In", "4b", 0.5, 0, 0.25], ["Bi", "8j", 0.2241, 0.3921, 0]], "relaxed_in": "r²SCAN+rVV10", "starting_structure": "a calculated one from the Open Quantum Materials Database"}, "ground_state": {"method": "r²SCAN+rVV10", "program": "dft", "energy_above_hull_meV_per_atom": 0, "band_gap_eV": 0.53, "band_gap_with_spin_orbit_eV": 0.06, "magnetic_order": "none"}, "notes_on_the_results": {"notes": ["With 2% less and more volume (steps of 0.02 in ln V), and the shape and atoms relaxed, the pressure changes by +0.40 and −0.35 GPa, which is a bulk modulus of 18.7 GPa. Each 1% of volume changes a by 0.33%, b by 0.32% and c by 0.35%.", "The r²SCAN+rVV10 gap changes by +41 meV when squeezed and by −40 meV when stretched, so dE/d ln V is −2.03 eV and dE/dP is 108.6 meV per GPa.", "The gap stays direct, so the least direct gap has nearly the same slope.", "Spin–orbit coupling more than halves the gap in r²SCAN+rVV10, so these values, which leave it out, may be far off."]}, "run_times": {"this_property": ["r²SCAN+rVV10 relaxation in a fixed cell, 6 runs (12 atoms, 96 k-points): from 9 s (1 step) to 43 s (2 steps) on 16 vCPUs (Intel Xeon), summing to 2.2 min.", "r²SCAN+rVV10 single point with band energies, 3 runs (12 atoms, 72 k-points, bands at 25 k-points): 11 to 12 s each on 16 vCPUs (Intel Xeon), summing to 35 s.", "Together these used 45 vCPU-minutes."]}}